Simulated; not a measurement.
{"formula": "Ca2LaAlO", "space_group": "P4/mmm", "property": "optical response and colour of a metal", "method": {"name": "r²SCAN", "program": "dft", "known_error": "In our tests on 21 metals, its reflectance near 633 nm missed the measured one by 4 percentage points in the median, but by 19 to 28 in copper, TiN and AuAl₂, and in an earlier test by 38 in VN."}, "notes": ["The spectrum is that of independent particles, without local fields or spin–orbit coupling. The free electrons' damping isn't calculated, but taken as 0.1 eV. The transitions between bands are smeared by 0.1 eV, and their lifetimes, which would smooth peaks and dips, are left out.", "A reflectance is a flat surface's at normal incidence, and the colour is that of its mirror reflection in daylight. They and ε are means over polarisations. The film is free-standing and has that mean ε, and the sunlight is AM1.5G. The sphere is far smaller than the wavelength, and a value for a range is a mean over photon energy. The dip is the lowest clear local minimum from 390 to 750 nm, and its place is only rough.", "r²SCAN misplaces the f levels of La, so the transitions from or to them are unreliable."], "caution": "Some of these results are doubtful; see the notes after them.", "structure": {"cell": {"a": 4.822, "c": 5.075}, "sites": [["Ca", "2e", 0, 0.5, 0.5], ["La", "1a", 0, 0, 0], ["Al", "1c", 0.5, 0.5, 0], ["O", "1b", 0, 0, 0.5]], "relaxed_in": "r²SCAN", "starting_structure": "a calculated one from the Alexandria database"}, "values": {"unscreened_plasma_energy_of_free_electrons_eV": null, "polarisation_of_plasmon_and_onset": "none, as they are those of the mean ε", "lowest_plasmon_eV": null, "interband_onset_eV": null, "reflectance_percent": {"450 nm": 46, "550 nm": 48, "633 nm": 47, "650 nm": 46}, "permittivity_at_633_nm": {"ε1": 3.3, "ε2": 16}, "dip_in_reflectance": {"wavelength_nm": 740, "reflectance_percent": 44}, "interband_ε2": {"0.5 eV": 25, "0.75 eV": 21, "1 eV": 17, "1.25 eV": 17, "1.5 eV": 19, "2 eV": 16, "3 eV": 8.5, "5 eV": 4.7}, "colour_CIELAB": {"L*": 74, "a*": -2, "b*": 1, "C*": 3}, "sunlight_absorbed_by_an_opaque_piece_percent": 53, "daylight_through_a_10_nm_film_percent": 31, "width_of_hyperbolic_range_eV": 0.0, "absorption_of_a_small_sphere_in_water_um2_per_um3": {"400 to 700 nm": 21, "700 to 1350 nm": 5.9}, "mean_interband_ε2_from_800_to_2500_nm": 19}, "ground_state": {"method": "r²SCAN", "program": "dft", "energy_above_hull_meV_per_atom": 37, "magnetic_order": "none"}, "notes_on_the_results": {"notes": ["In this method it is a semimetal, whose few free carriers depend on how the Fermi level is smeared. Their plasma energy comes out about 1.2 eV (1.4 across c and 0.5 along c), which is too rough to count as a value, and the plasmon gets none either.", "Up to 8 eV, the mean ε₂ of the transitions between bands has a local peak of 6.0 at 5.4 eV. It is already over 1 at 0.3 eV, the lowest energy that is looked at, so no onset is given.", "At 633 nm, depending on the polarisation, it reflects 49% across c and 42% along c, a contrast of 7 points.", "Between 0.5 and 5 eV, a small sphere of it in water absorbs with its most prominent peak at 3.88 eV, where its cross-section for each volume is 63 μm² per μm³ and ε is −1.8 + 5.3i for the polarisation that absorbs most. The sphere's plasmon needs ε₁ near −3.5 and a small ε₂.", "From 3.52 eV to 4.27 eV, ε₁ is negative for one polarisation and positive for another, and that is the widest of several such stretches. But to count as hyperbolic it has to be larger in size than ε₂ in both, and no such range is 0.05 eV wide. Within that stretch it comes nearest at 3.92 eV, where ε is −1.5 + 5.1i across c and 1.0 + 3.2i along c.", "The remaining notes are on the crystal's structure and ground state.", "The ground state's bands, in r²SCAN, touch or overlap only slightly, and that functional can close a real gap."]}, "run_times": {"this_property": ["r²SCAN single point with independent-particle optics (5 atoms, 490 k-points, 245-point k-mesh for the optics, 77 bands, k·p interpolation between the k-points): 34 s on 4 vCPUs (AMD EPYC)."]}}